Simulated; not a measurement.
{"title": "A matched pair for the selective deposition of Mo: Mo(CO)₆, with OctPO₃H₂ as the inhibitor, on TiN(100) and on SiO₂", "precursor": "Mo(CO)₆ [hexacarbonylmolybdenum]", "inhibitor": "OctPO₃H₂ [octylphosphonic acid]", "co-reactant": "H₂ [hydrogen]", "series": ["Selective deposition: each precursor, after OctPO₃H₂ [octylphosphonic acid], on two surfaces. The first is bare TiN(100), and the second is amorphous SiO₂ with 4.1 OH per nm²", "Selective deposition: Mo(CO)₆ [hexacarbonylmolybdenum], after each inhibitor, on two surfaces. The first is bare TiN(100), and the second is amorphous SiO₂ with 4.1 OH per nm²"], "method": "Plane-wave PAW DFT, on periodic slabs. Learned potentials quenched any glass and proposed the poses and paths, and r²SCAN+rVV10 refined the lowest, so it gives the structures, bond lengths and charges. The other functionals' energies are single points on those structures, with hybrids only where the slab has a gap. A lower pose or path may exist, and only a few sorts of first reaction were searched. On a layer those were up to three sorts at what is left of the surface, and one attack on the inhibitor.", "known_errors": "Such calculations failed our test of whether they predict a measured selectivity. A kinetic rule, which we fixed beforehand, turned their energies into a call of growth on one surface, on the other, or with no selectivity. It was right for 22 of 50 published cases (44%), where always saying “no selectivity” is right for 25. Of the 25 selective cases it got 6 and had 3 backwards, and it called 9 of the other 25 selective. Where all the functionals agreed it was right for 19 of 38. On 24 further cases it got 11, as does that same guess. This tests the slabs, the energies and that rule together, and says nothing of any one energy's accuracy. The simpler comparisons of rates that are given here weren't tested themselves, and neither they nor the methods' agreement should be read as a forecast of whether or where a film grows. Each surface is one small, ideal patch, which is taken to stay as it is. A rate is that of the most reactive site that was found, however scarce, so a face with few such sites can seem as reactive as one with many. Steps, grain boundaries, dirt, later reactions, the precursor's decomposition in the gas and the growth of nuclei are left out, so a ratio of first steps' rates isn't a film's selectivity. This method's transition states missed our check against measurements: r²SCAN+rVV10 put 18 of 19, mostly of small molecules on silicon and metals, lower against the gas than experiments do, and was off by 0.38 eV on average (76% of their mean size, or 3.7 decades in a rate at 250 °C), and rev-vdW-DF2 by 0.30 eV (59%). A second check judged r²SCAN+rVV10's mean errors by pass marks that we fixed beforehand. Its measurements are mostly of small molecules, and its desorptions mostly of weakly bound ones, near 200 K. The 55 free-energy barriers to desorption from metals were 22% off, mostly too high, which passes, but is no better than guessing one value for all (rev-vdW-DF2 was 30% off, mostly too low, and misses). Without Au and Ag r²SCAN+rVV10's error is 32%, which would miss. The 31 on bare oxides and graphite were 18% off, which passes (rev-vdW-DF2 was 29% off, and misses). The 20 prefactors of desorption were 1.5 decades off, mostly too high, which only just passes, but is no better than guessing one value for all. The 16 free-energy barriers to a first reaction on metals were 26% off, mostly too low, which misses (rev-vdW-DF2 was 26% off, mostly too low, and misses). The 14 free-energy barriers to a layer's decomposition on metals were 51% off, mostly too high, which misses, and is no better than guessing one value for all (rev-vdW-DF2 was 50% off, and misses). The worst was four times too high, in a perfect layer that left its fragments no free site, and 3 more layers gave no value. The 10 chances that a precursor reacts at a collision were 4.2 decades off, too high in 8, which misses, and is no better than guessing one value for all (rev-vdW-DF2 was 4.0 decades off, too high in 8, and misses). About half of those references are our estimates from the dose that saturates a face, whereas the calculation is for its best site. The 12 chances that H₂ or CH₄ reacts at a collision with a metal were 1.6 decades off, too high in 12, which passes (rev-vdW-DF2 was 1.0 decades off, too high in 10, and passes). The 43 full layers' densities were 27% off, which misses. On metals the outcome was right for 42 of 43 molecules that react on heating, and 18 of 27 that leave whole, which misses. Another 5 of its slowest cases hadn't ended. No rate was checked for a precursor of Mo, Ru or Hf, on a native oxide, or for any precursor on a layer. The SiO₂ slab isn't in its lowest form. The values here count from the slab as it was prepared, unless they say otherwise.", "definitions": "Energies are electronic ones, in eV, with no zero-point term. A binding energy, a top and a reaction energy count from the surface and the molecule apart, and are negative where they lie lower. A reaction's top is its highest saddle, or what stands in for one, and its products may lie higher still. Its barrier is that top above the whole molecule's bound state, as it's given. No barrier was searched between that state and the gas or a path's start, so the desorption barrier is taken as the binding's size. A reaction's values are those of the site where its path was followed, and its product may lie lower at another. A table of the fastest reaction's rates takes each method's own fastest at each temperature. But on a layer each reaction's way in from the gas was followed too, and gives the top where it's the harder step. A layer's loss counts from the intact layer, with any co-reactant apart. It's that of one of the better-held molecules, so a weaker one may go sooner, and the last ones later. A method that has no value for it is given r²SCAN+rVV10's in the fates. Those and the uptakes are a freshly dosed layer's, before any co-reactant. A star marks what is bound to the surface, and ·H a molecule or ligand that has taken up a hydrogen.", "rates": {"about": "Rates are by transition-state theory, from each named method's energies on r²SCAN+rVV10's structures, with a value for each temperature. The spread is the range of the methods' logarithms. rev-vdW-DF2 and optB88-vdW are close kin, so their agreement shows little. Gases are ideal, with their translation, rigid rotation, symmetry number and spin. Calculated vibrations are r²SCAN+rVV10's harmonic ones, of the whole molecule and of the surface's light atoms that it engages. A small imaginary one counts as real, and any under 50 cm⁻¹ is raised to that. Estimated vibrations come from a rule of ours, which turns a gas's rigid motions into soft vibrations and is fitted to calculated ones, so their prefactors are only typical ones. On 919 calculated states, most of them outside that fit, it misses the free energy's thermal part by 12% on average (about 13-fold in a rate at 280 °C), and by far more with bulky ligands, so it's shifted to match a like calculated state where there is one. For a bulky precursor that is bonded or reacting on an insulator's layer, that shift instead comes from fits of ours to how tightly its structure is held, made on about 4,000 calculated states. With each face left out in turn, they miss those states' thermal part by 5% on average (about threefold in a rate at 250 °C). They're less sure in the most crowded states, and at a top that is no saddle. On a conductor's layer the same fits are used, and are less sure, since they were made on insulators. They're corrected there by half of their mean miss on the clean face, for that precursor or else for others. Every site is taken to cover 0.2 nm², to match the calculated one, to ignore its neighbours and to trap each molecule that strikes it while it's empty. Desorption follows from that by detailed balance. “At once” marks a constant over kT/h, about 10¹³ s⁻¹, where this theory fails and no spread is given. A reaction's rate is how fast an unreacted site is converted for good, if that were its only reaction. A product can fall back until its by-product leaves, or until a further step uses it up, which is assumed to take a second. Only the time that a site spends unreacted is counted, so a rate can exceed that step's. A reaction with no barrier, whose product lies below the bound molecule, is taken straight from the gas, with no wait as that molecule, so its rate is an upper limit. A layer's group that leaves as a molecule counts as lost only once it's in the gas. An H atom that splits off an arriving molecule on a metal is assumed not to return. The rate includes the wait for a molecule, so it can't exceed the collisions, and methods that all reach that limit may still differ on the barrier. Tunnelling, other conformers and a weakly bound molecule's free gliding are left out, so the spread isn't the whole error. These are single steps on an ideal face, and not rates of growth.", "celsius": [150, 250, 350], "pressures_Pa": {"precursor": 10, "inhibitor": 100, "co-reactant": 100}}, "surfaces": {"TiN(100)": {"is": "bare TiN(100)", "work_function_eV": {"r²SCAN+rVV10": 2.79}}, "SiO₂": {"is": "amorphous SiO₂ with 4.1 OH per nm²", "note": "This is one patch of 1.5 nm² of one glass, whose sites differ from each other and from other patches'. It has strained small rings, and hollows about 5 Å deep.", "slab's_band_edges_from_the_vacuum_eV": {"r²SCAN+rVV10": {"highest_filled": -8.15, "lowest_empty": -1.93}, "HSE06-D3(BJ)": {"highest_filled": -9.09, "lowest_empty": -1.75}}}}, "precursor_on_the_clean_surfaces": {"TiN(100)": {"whole_molecule": {"held_by": "2 bonds between its C and the face's Ti and 4 bonds between its O and the face's Ti", "shortest_distances_Å": {"its C to the face's Ti": 2.12, "its O to the face's Ti": 2.11}, "its_most_stretched_bond": "Mo–C, by 9%", "bader_charge_of_the_bound_molecule_e": -1.31, "binding_energy_eV": {"r²SCAN+rVV10": -1.66, "rev-vdW-DF2": -1.1, "optB88-vdW": -1.33, "spread": "0.56 eV (34%)"}, "vibrations": "calculated", "desorption": {"log10_prefactor_per_second_at_250_C": 19.5, "log10_rate_constant_per_second": {"r²SCAN+rVV10": [0.3, 4.0, 6.5], "rev-vdW-DF2": [7.0, 9.4, 11.0], "optB88-vdW": [4.2, 7.2, 9.1], "spread": [6.7, 5.4, 4.5]}}}, "fastest_reaction_by_r²SCAN+rVV10_at_250_C": {"equation": "Mo(CO)₆ → Mo(CO)₅* + CO* (one of its paths)", "doubts": ["Some of these results are doubtful; see the notes after them."], "sort": "scission of its Mo–CO bond", "lengths_at_its_top_Å": {"Mo–C, parting": 2.5}, "bader_charge_of_the_gas's_atoms_at_its_end_e": -1.59, "reaction_energy_eV": {"r²SCAN+rVV10": -2.49, "rev-vdW-DF2": -1.81, "optB88-vdW": -2.11, "spread": "0.68 eV (27%)"}, "vibrations": "calculated", "log10_prefactor_per_second_at_250_C": 13.7, "notes_on_the_results": {"doubts": ["Its saddle is DFT's version of a proposed path's top, and wasn't joined to the reactants and the product, so a higher one may lie on the way.", "Its reaction energy is that of a lower form of the product, to which no way was calculated."]}}, "other_reactions": [{"equation": "Mo(CO)₆ → MoC₆O₆*, with new covalent bonds", "no_result": "DFT followed it, but its top, its product or its rate was unsound, so its values are left out. As calculated it wasn't clearly faster than those that are given, though it might be."}, {"equation": "Mo(CO)₆ → Mo(CO)₅* + CO* (one of its paths)", "doubts": ["Some of these results are doubtful; see the notes after them."], "r²SCAN+rVV10": {"reaction_energy_eV": -2.49}, "notes_on_the_results": {"doubts": ["Its saddle is very loose, or another motion's.", "Its reaction energy is that of a lower form of the product, to which no way was calculated."]}}]}, "SiO₂": {"cell": "1.45 nm², 101 atoms before the gas, 1×1 k-points and 540 eV", "whole_molecule": {"held_by": "2 hydrogen bonds between its O and the face's H", "shortest_distances_Å": {"its O to the face's H": 1.9}, "bader_charge_of_the_bound_molecule_e": 0.0, "binding_energy_eV": {"r²SCAN+rVV10": -0.76, "rev-vdW-DF2": -0.64, "HSE06-D3(BJ)": -0.89, "ωB97M-V": -0.78}, "vibrations": "calculated", "desorption": {"log10_prefactor_per_second_at_250_C": 17.6, "log10_rate_constant_per_second": {"r²SCAN+rVV10": [9.9, 11.4], "rev-vdW-DF2": [11.3, 12.5, "at once"], "optB88-vdW": [7.5, 9.5, 10.8], "HSE06-D3(BJ)": [8.3, 10.1, 11.3], "ωB97M-V": [9.6, 11.1, 12.2]}}}, "fastest_reaction_by_r²SCAN+rVV10_at_250_C": {"equation": "Mo(CO)₆ → Mo(CO)₅* + CO", "sort": "loss of its CO to the gas", "lengths_at_its_top_Å": {"Mo–C, parting": 3.02, "Mo–O, forming": 2.88}, "reaction_energy_with_the_by_product_in_the_gas_eV": {"r²SCAN+rVV10": 0.25, "rev-vdW-DF2": 0.41, "optB88-vdW": 0.06, "HSE06-D3(BJ)": 0.16, "ωB97M-V": 0.05, "spread": "0.36 eV (144%)"}, "desorption_barrier_of_the_by_product_eV": {"r²SCAN+rVV10": 0.11, "rev-vdW-DF2": 0.09, "optB88-vdW": 0.14, "HSE06-D3(BJ)": 0.12, "ωB97M-V": 0.11, "spread": "0.05 eV (45%)"}, "vibrations": "calculated", "log10_prefactor_per_second_at_250_C": 13.3}}}, "inhibitor_on_the_clean_surfaces": {"TiN(100)": {"cell": "1.78 nm², 160 atoms before the gas, 3×3 k-points and 540 eV", "doubts": ["Some of these results are doubtful; see the notes after them."], "whole_molecule": {"held_by": "1 bond between its P and the face's N, 3 bonds between its O and the face's Ti and 1 hydrogen bond between its H and the face's N", "shortest_distances_Å": {"its P to the face's N": 1.66, "its O to the face's Ti": 2.1, "its H to the face's N": 2.38}, "its_most_stretched_bond": "P–O, by 16%", "bader_charge_of_the_bound_molecule_e": -0.1, "binding_energy_eV": {"r²SCAN+rVV10": -2.24, "rev-vdW-DF2": -1.81, "optB88-vdW": -2.08, "spread": "0.43 eV (19%)"}, "vibrations": "calculated", "desorption": {"log10_prefactor_per_second_at_250_C": 22.8, "log10_rate_constant_per_second": {"r²SCAN+rVV10": [-3.1, 1.9, 5.2], "rev-vdW-DF2": [2.1, 6.1, 8.8], "optB88-vdW": [-1.1, 3.5, 6.6], "spread": [5.2, 4.2, 3.6]}}}, "fastest_reaction_by_r²SCAN+rVV10_at_250_C": {"equation": "OctPO₃H₂ → C₈H₁₈O₃P* + H*, by O–H scission, with the H going to the face's N", "doubts": ["Some of these results are doubtful; see the notes after them."], "sort": "scission of its O–H bond at the face's N", "bader_charge_of_the_gas's_atoms_at_its_end_e": -0.47, "reaction_energy_eV": {"r²SCAN+rVV10": -3.02, "rev-vdW-DF2": -2.54, "optB88-vdW": -2.87, "spread": "0.48 eV (16%)"}, "vibrations": "calculated", "notes_on_the_results": {"doubts": ["No barrier was found on the path to its product, so its rate is an upper limit.", "On its path the molecule comes near its periodic image, so the values include that contact."]}}, "notes_on_the_results": {"doubts": ["The bound molecule comes within 2.5 Å of its periodic image, so its energy includes that contact.", "The bound molecule's P has become five-fold, by a covalent bond to the face's N. The binding includes that addition, and no barrier to it was searched for."]}}, "SiO₂": {"cell": "2.90 nm², 202 atoms before the gas, 1×1 k-points and 540 eV", "whole_molecule": {"held_by": "2 hydrogen bonds between its O and the face's H and 2 hydrogen bonds between its H and the face's O", "shortest_distances_Å": {"its O to the face's H": 1.68, "its H to the face's O": 1.87}, "bader_charge_of_the_bound_molecule_e": 0.05, "binding_energy_eV": {"r²SCAN+rVV10": -1.79, "rev-vdW-DF2": -1.69, "optB88-vdW": -2.03, "HSE06-D3(BJ)": -1.92, "ωB97M-V": -1.79, "spread": "0.34 eV (19%)"}, "vibrations": "calculated", "desorption": {"log10_prefactor_per_second_at_250_C": 21.3, "log10_rate_constant_per_second": {"r²SCAN+rVV10": [0.9, 4.8, 7.4], "rev-vdW-DF2": [2.1, 5.8, 8.3], "optB88-vdW": [-1.9, 2.5, 5.5], "HSE06-D3(BJ)": [-0.6, 3.6, 6.4], "ωB97M-V": [1.0, 4.9, 7.5], "spread": [4.0, 3.3, 2.8]}}}, "fastest_reaction_by_r²SCAN+rVV10_at_250_C": {"equation": "OH* + OctPO₃H₂ → C₈H₁₈O₃P* + H₂O", "sort": "condensation of its O–H with the face's O–H group", "lengths_at_its_top_Å": {"O–H, parting": 1.23, "Si–O, parting": 1.77, "H–O, forming": 1.17, "Si–O, forming": 1.81}, "reaction_energy_with_the_by_product_in_the_gas_eV": {"r²SCAN+rVV10": -1.22, "rev-vdW-DF2": -1.11, "optB88-vdW": -1.35, "HSE06-D3(BJ)": -1.31, "ωB97M-V": -1.23, "spread": "0.24 eV (20%)"}, "desorption_barrier_of_the_by_product_eV": {"r²SCAN+rVV10": 0.29, "rev-vdW-DF2": 0.12, "optB88-vdW": 0.2, "HSE06-D3(BJ)": 0.09, "ωB97M-V": 0.27, "spread": "0.20 eV (69%)"}, "vibrations": "calculated and estimated", "log10_prefactor_per_second_at_250_C": 11.8}, "other_reactions": [{"equation": "OctPO₃H₂ → C₈H₁₈O₃P* + H*, by O–H scission, opening one of the face's Si–O bonds", "r²SCAN+rVV10": {"reaction_energy_eV": -1.97}, "notes_on_the_results": {"doubts": ["At 250 °C its product mostly falls back.", "A path with a saddle 0.17 eV lower was passed over, for its poorer product or its other stages."]}}]}}, "inhibitor_layers": {"TiN(100)": {"form": "a layer of PC₈H₁₈O₃ from OctPO₃H₂, held by O–Ti bonds (OctPO₃H₂ → PC₈H₁₈O₃* + ½ H₂)", "doubts": ["Some of these results are doubtful; see the notes after them."], "molecules_in_the_cell": 9, "molecules_per_nm2": 5.0, "height_Å": 13.1, "bonds_to_the_face": {"O–Ti": {"for_each_molecule": 2.0, "mean_Å": 2.05}}, "share_of_the_face_hidden_from_above": 1.0, "widest_opening_from_above_Å": 0.3, "widest_opening_with_one_missing_Å": 0.0, "energy_of_adding_the_first_eV": {"r²SCAN+rVV10": -3.73, "rev-vdW-DF2": -3.21, "optB88-vdW": -3.6, "spread": "0.52 eV (14%)"}, "loss_by_heat": {"equation": "4 PC₈H₁₈O₃* → P₂C₁₆H₃₄O₅* + PC₈H₁₉O₃* + PC₈H₁₇O₃* + H₂O*", "doubts": ["An acid's layer on a metal may also decompose by C–H scission, which wasn't searched, and so may go far sooner than this.", "Some of these results are doubtful; see the notes after them."], "reaction_energy_eV": {"r²SCAN+rVV10": 1.47, "rev-vdW-DF2": 1.31, "optB88-vdW": 1.3, "spread": "0.17 eV (12%)"}, "vibrations": "calculated and estimated", "log10_rate_of_crossing_its_top_per_molecule_per_second": {"r²SCAN+rVV10": [-11.4, -6.6, -3.4], "rev-vdW-DF2": [-8.0, -3.9, -1.2], "optB88-vdW": [-7.5, -3.5, -0.8], "spread": [3.9, 3.1, 2.6]}, "notes_on_the_results": {"doubts": ["By r²SCAN+rVV10 at 250 °C its product mostly falls back, so its rate of crossing is an upper limit on its decomposing by this path.", "A stretch of its way has no located saddle, and a higher one may lie there.", "Its saddle is very loose, or another motion's.", "Bonds other than its own changed too, and the energies include that.", "In 4 PC₈H₁₈O₃* → P₂C₁₆H₃₄O₅* + PC₈H₁₉O₃* + PC₈H₁₇O₃* + H₂O* nothing was followed to the gas. Its products lie where the path ended, which may be far above their lowest places. So the molecule may decompose nearly as fast as it crosses that top."]}}, "loss_by_H₂": {"equation": "C₈H₁₈O₃P* + H₂ → OctPO₃H₂ + H*", "doubts": ["Some of these results are doubtful; see the notes after them."], "note": "In r²SCAN+rVV10 its top is crossed far faster than this, and the rate is set by the escape of what leaves.", "reaction_energy_with_the_by_product_adsorbed_eV": {"r²SCAN+rVV10": 1.14, "rev-vdW-DF2": 1.25, "optB88-vdW": 1.29, "spread": "0.15 eV (13%)"}, "reaction_energy_with_the_by_product_in_the_gas_eV": {"r²SCAN+rVV10": 4.43, "rev-vdW-DF2": 4.13, "optB88-vdW": 4.82, "spread": "0.69 eV (16%)"}, "vibrations": "calculated", "log10_rate_per_molecule_per_second": {"r²SCAN+rVV10": [-39.6, -29.4, -22.5], "rev-vdW-DF2": [-35.9, -26.4, -20.0], "optB88-vdW": [-44.2, -33.1, -25.6], "spread": [8.3, 6.7, 5.6]}, "notes_on_the_results": {"doubts": ["Its saddle is very loose, or another motion's."]}}, "notes_on_the_results": {"doubts": ["One more molecule wasn't tried, as the search stops at 20 molecules or 440 atoms, so the layer may not be full.", "The program warned of the cell with 8 molecules (density in vacuum).", "The program warned of the cell with 9 molecules (density in vacuum).", "The program warned of the layer with a hole (density in vacuum)."]}}, "SiO₂": {"form": "a layer of PC₈H₁₈O₃ from OctPO₃H₂, held by O–Si bonds, in place of some of the face's OH (OctPO₃H₂ + OH* → PC₈H₁₈O₃* + H₂O)", "molecules_in_the_cell": 6, "molecules_per_nm2": 4.1, "height_Å": 9.7, "bonds_to_the_face": {"O–Si": {"for_each_molecule": 1.2, "mean_Å": 1.67}}, "share_of_the_face_hidden_from_above": 1.0, "widest_opening_from_above_Å": 0.2, "widest_opening_with_one_missing_Å": 0.7, "energy_of_adding_the_first_eV": {"r²SCAN+rVV10": -1.18, "rev-vdW-DF2": -1.12, "optB88-vdW": -1.49, "HSE06-D3(BJ)": -1.34, "ωB97M-V": -1.28, "spread": "0.37 eV (31%)"}, "loss_by_H₂": {"equation": "C₈H₁₈O₃P* + H₂ → OctPO₃H₂ + H* (one of its paths)", "doubts": ["Some of these results are doubtful; see the notes after them."], "reaction_energy_with_the_by_product_in_the_gas_eV": {"r²SCAN+rVV10": 2.44, "rev-vdW-DF2": 1.98, "optB88-vdW": 2.52, "HSE06-D3(BJ)": 2.2, "ωB97M-V": 2.55, "spread": "0.57 eV (23%)"}, "vibrations": "calculated and estimated", "log10_rate_per_molecule_per_second": {"r²SCAN+rVV10": [-16.8, -11.0, -7.8], "rev-vdW-DF2": [-11.3, -7.8, -5.9], "optB88-vdW": [-17.7, -11.7, -7.7], "HSE06-D3(BJ)": [-13.9, -9.0, -6.6], "ωB97M-V": [-18.1, -12.2, -9.1], "spread": [6.8, 4.4]}, "notes_on_the_results": {"doubts": ["The layer is crowded, in that its weakest molecule gains 0.4 eV less than a lone one in r²SCAN+rVV10. Any one molecule's loss can relieve that, so a fast loss may only thin the layer."]}}}}, "precursor_on_a_full_layer": {"TiN(100)": {"cell": "1.78 nm², with 430 atoms in the slab and its layer, 2×2 k-points and a cutoff of 540 eV", "not_searched": ["The clean face's reaction Mo(CO)₆ → MoC₆O₆*, with new covalent bonds wasn't searched here."], "whole_molecule": {"held_by": "no bond or hydrogen bond, going by distances", "shortest_distances_Å": {"its C to an inhibitor's H": 2.65}, "height_of_its_Mo_above_the_undisturbed_layer's_highest_heavy_atom_Å": 2.2, "bader_charge_of_the_bound_molecule_e": -0.02, "binding_energy_eV": {"r²SCAN+rVV10": -0.55, "rev-vdW-DF2": -0.32, "optB88-vdW": -0.57, "spread": "0.25 eV (45%)"}, "vibrations": "estimated", "desorption": {"log10_prefactor_per_second_at_250_C": 16.4, "log10_rate_constant_per_second": {"r²SCAN+rVV10": [11.2, 12.2, 12.9], "rev-vdW-DF2": ["at once", "at once", "at once"], "optB88-vdW": [10.9, 12.0, 12.7]}}}}, "SiO₂": {"cell": "1.45 nm², with 269 atoms in the slab and its layer, 1×1 k-points and a cutoff of 540 eV", "whole_molecule": {"held_by": "no bond or hydrogen bond, going by distances", "shortest_distances_Å": {"its C to an inhibitor's H": 2.58}, "height_of_its_Mo_above_the_undisturbed_layer's_highest_heavy_atom_Å": 0.5, "bader_charge_of_the_bound_molecule_e": -0.03, "binding_energy_eV": {"r²SCAN+rVV10": -0.51, "rev-vdW-DF2": -0.42, "optB88-vdW": -0.69, "HSE06-D3(BJ)": -0.52, "ωB97M-V": -0.56, "spread": "0.27 eV (53%)"}, "vibrations": "estimated", "desorption": {"log10_prefactor_per_second_at_250_C": 16.4, "log10_rate_constant_per_second": {"r²SCAN+rVV10": [11.7, 12.6, "at once"], "rev-vdW-DF2": [12.8, "at once", "at once"], "optB88-vdW": [9.5, 10.8, 11.7], "HSE06-D3(BJ)": [11.5, 12.5, 13.1], "ωB97M-V": [11.1, 12.1, 12.8], "spread": [3.3, null, null]}}}, "fastest_reaction_by_r²SCAN+rVV10_at_250_C": {"equation": "[C₈H₁₈O₃P]* + Mo(CO)₆ → [C₈H₁₈O₃P]Mo(CO)₅* + CO, where the inhibitor's group is in square brackets", "doubts": ["Its way in between the inhibitors wasn't followed all the way from the gas, and may have a higher point.", "Some of these results are doubtful; see the notes after them."], "sort": "an attack at a lone pair of the inhibitor's O", "lengths_at_its_top_Å": {"Mo–O, forming": 2.76}, "reaction_energy_with_the_by_product_in_the_gas_eV": {"r²SCAN+rVV10": 2.32, "rev-vdW-DF2": 2.57, "optB88-vdW": 2.23, "HSE06-D3(BJ)": 2.44, "ωB97M-V": 2.1, "spread": "0.47 eV (20%)"}, "desorption_barrier_of_the_by_product_eV": "The products lie under 0.1 eV higher apart than where the path ended, which may be a strained state.", "vibrations": "estimated", "log10_prefactor_per_second_at_250_C": 10.4, "notes_on_the_results": {"doubts": ["Other bonds changed too, or an inhibitor was pushed up, and the energies include that."]}}}}, "precursor_on_a_layer_with_one_molecule_missing": {"TiN(100)": {"cell": "1.78 nm², with 400 atoms in the slab and its layer, 2×2 k-points and a cutoff of 540 eV", "not_searched": ["The clean face's reaction Mo(CO)₆ → MoC₆O₆*, with new covalent bonds wasn't searched here."], "whole_molecule": {"held_by": "no bond or hydrogen bond, going by distances", "shortest_distances_Å": {"its O to an inhibitor's H": 2.61}, "height_of_its_Mo_above_the_undisturbed_layer's_highest_heavy_atom_Å": 1.9, "bader_charge_of_the_bound_molecule_e": -0.03, "binding_energy_eV": {"r²SCAN+rVV10": -0.59, "rev-vdW-DF2": -0.44, "optB88-vdW": -0.7, "spread": "0.26 eV (44%)"}, "vibrations": "estimated", "desorption": {"log10_prefactor_per_second_at_250_C": 16.4, "log10_rate_constant_per_second": {"r²SCAN+rVV10": [10.7, 11.8, 12.5], "rev-vdW-DF2": [12.5, "at once", "at once"], "optB88-vdW": [9.4, 10.8, 11.7], "spread": [3.1, null, null]}}}}, "SiO₂": {"cell": "1.45 nm², with 241 atoms in the slab and its layer, 1×1 k-points and a cutoff of 540 eV", "whole_molecule": {"held_by": "no bond or hydrogen bond, going by distances", "shortest_distances_Å": {"its O to an inhibitor's H": 2.52}, "height_of_its_Mo_above_the_undisturbed_layer's_highest_heavy_atom_Å": 1.0, "bader_charge_of_the_bound_molecule_e": -0.03, "binding_energy_eV": {"r²SCAN+rVV10": -0.48, "rev-vdW-DF2": -0.43, "optB88-vdW": -0.7, "HSE06-D3(BJ)": -0.51, "ωB97M-V": -0.54, "spread": "0.27 eV (56%)"}, "vibrations": "estimated", "desorption": {"log10_prefactor_per_second_at_250_C": 16.4, "log10_rate_constant_per_second": {"r²SCAN+rVV10": [12.0, 12.9, "at once"], "rev-vdW-DF2": [12.6, "at once", "at once"], "optB88-vdW": [9.4, 10.7, 11.6], "HSE06-D3(BJ)": [11.7, 12.6, "at once"], "ωB97M-V": [11.3, 13.0]}}}, "other_reactions": [{"equation": "Mo(CO)₆ → Mo(CO)₅* + CO", "doubts": ["Some of these results are doubtful; see the notes after them."], "r²SCAN+rVV10": {"reaction_energy_with_the_by_product_in_the_gas_eV": 1.04}, "notes_on_the_results": {"doubts": ["Its saddle wasn't followed down to the reactants and the products.", "The search met a form of the layer that lies 0.26 eV below the one that it was given, and its energies count from that."]}}], "notes_on_the_results": {"doubts": ["The search met a form of the layer that lies 0.29 eV below the one that it was given, and its energies count from that."]}}}, "comparison": {"about": "These are calculated steps on ideal slabs, and no forecast of whether or where a film grows, even where the methods agree. A rule that we built on such steps called 22 of 50 published cases of selective deposition rightly (44%), where always saying “no selectivity” gets 25. What follows comes from the same states as the rates above. The precursor's uptake is how often an empty site gains it for at least a second. Where the bound molecule stays that long, every collision is assumed to count, less any that a calculated saddle before that state turns back. Otherwise it's the collisions times the chance of its likeliest reaction that leaves its central atom there. It has a range where a product can fall back or carry that atom off, or where the whole molecule, if it ignored its neighbours, would fill most sites but leaves within a second, as the further step that uses that state up takes a second or no time. Where r²SCAN+rVV10 has a by-product leave within that second, its calculated exit is the further step, and gives no range. By our own criterion the inhibitor stays where a lone molecule takes the layer's form within 100 s at 100 Pa, and then can't return to the gas within a second. A form that loses an H to a metal, or an acidic one to a bare metallic nitride's N or a metal's adsorbed O (whose hop to the metal is assumed), stays instead unless it's over 0.2 eV uphill in free energy, with that H adsorbed or gone as H₂ at 0.1 Pa, and always where we lack the H's energy. The layer is then taken to be complete, unless heat removes one of its molecules, or takes one over the top of a scission on a metal (other than a β hydrogen's), within a second, which may only thin it, and the precursor then has no rate. Nor has it where a form that wouldn't last crosses such a top, or loses one of two fragments other than H, sooner than it returns to the gas. Otherwise, where no form stays the surface is taken to be clean, though a few molecules may still break there, and where only another form does, whose layer wasn't calculated, the precursor has no rate. A layer is full by our own cut-off on what a further molecule gains, and a missing molecule's site is as it was before the inhibitor came. Further bonds, cross-links and reactions of a molecule's leftover ligands are left out, and only a few sorts of loss were searched. A form that has given off a by-product is assumed not to return, though on a hydroxylated oxide it might, by taking a neighbouring OH's proton.", "the_inhibitor's_fate": {"TiN(100)": {"note": "These leave out a possible way of decomposing, which wasn't searched.", "r²SCAN+rVV10": ["stays", "stays", "stays"], "rev-vdW-DF2": ["stays", "stays", "stays"], "optB88-vdW": ["stays", "stays", "stays"]}, "SiO₂": {"note": "These leave out its decomposition, which has no calculated rate.", "r²SCAN+rVV10": ["stays", "stays", "stays"], "rev-vdW-DF2": ["stays", "stays", "stays"], "optB88-vdW": ["stays", "stays", "stays"], "ωB97M-V": ["stays", "stays", "stays"]}}, "log10_of_the_precursor's_uptake_on_TiN(100)_over_that_on_SiO₂": {"without the inhibitor": {"r²SCAN+rVV10": [9.9, 8.8, 7.8], "rev-vdW-DF2": [11.5, "7.5 to 9.5", "3.9 to 7.8"], "optB88-vdW": [7.1, 6.4, "3.2 to 6.1"], "spread": [4.4, 3.1, 4.6]}}, "at_250_C": {"the inhibitor": "By r²SCAN+rVV10, on TiN(100) the inhibitor stays, and on SiO₂ it stays. On TiN(100) the layer may decompose far sooner than calculated, by a scission that wasn't searched. On SiO₂ no rate is given for the layer's loss by heat.", "without the inhibitor": "By r²SCAN+rVV10, on TiN(100) the precursor is taken up by reacting (Mo(CO)₆ → Mo(CO)₅* + CO* (one of its paths)), at about 10^4 s⁻¹. On TiN(100) part of that reaction's way has no calculated top, so the rate may be too high. On SiO₂ the precursor is taken up by reacting (Mo(CO)₆ → Mo(CO)₅* + CO), at about 10^-5 s⁻¹. Its calculated uptake is at least tenfold faster on TiN(100) by all 3 methods."}}, "run_times": {"about": "Measured hours of all the calculations that this pair draws on, most of which other records share. A card is a GPU.", "programs": ["dft", "dft", "PET-MAD-S 1.6.0", "dft-python", "simple-dftd3 1.7"], "r²SCAN+rVV10": {"core_hours": 4547.92}, "rev-vdW-DF2": {"core_hours": 268.5}, "optB88-vdW": {"core_hours": 322.81}, "HSE06-D3(BJ)": {"core_hours": 146.15, "card_hours": 0.03}, "ωB97M-V": {"core_hours": 443.18, "card_hours": 0.09}, "searches, and other runs": {"core_hours": 1996.57, "card_hours": 0.37}}}